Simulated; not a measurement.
{"formula": "LaPd4As2", "space_group": "P4_2/mnm", "property": "relaxed structure and formation energy", "method": {"name": "r²SCAN", "program": "dft", "known_error": "On compounds other than oxides and halides in our tests, it missed measured formation enthalpies by 0.06 eV per atom and volumes by 1.6% on average. Its competing phases and elements may have used any of our builds. Put on one zero, their energies agreed within 0.13 meV per atom in nine of ten, but about one magnetic run in fifty ended in another state."}, "notes": ["A learned potential took the relaxation's first steps, and DFT finished it. No distortion of lower symmetry was looked for, except any that an order of spins or orbitals brings, so the crystal may be unstable against one.", "The hull is built from a list of measured and predicted phases of these elements, in the same method. Most of those were relaxed by a learned potential and then loosely by DFT, which in a few left the potential's cell as it was.", "In our tests the cohesive energies of 22 transition metals missed by 0.4 eV per atom on average, and a compound carries its elements' errors in proportion.", "The states at the Fermi level are averaged over about 0.1 eV.", "The formation energy is relative to double hcp La, fcc Pd (ferromagnetic in r²SCAN, unlike the real metal; the moments lower that metal by about 10 meV per Pd atom) and black As (not its usual form).", "Our list of phases has no other structure of this formula, so none was compared."], "structure": {"cell": {"a": 7.834, "c": 4.071}, "sites": [["La", "2a", 0, 0, 0], ["Pd", "8i", 0.1551, 0.593, 0], ["As", "4f", 0.2808, 0.2808, 0]], "relaxed_in": "r²SCAN", "before_relaxation": {"source": "a calculated one from the Alexandria database", "space_group": "P4_2/mnm", "cell": {"a": 7.878, "c": 4.101}, "sites": [["La", "2a", 0, 0, 0], ["Pd", "8i", 0.1563, 0.5924, 0], ["As", "4f", 0.2811, 0.2811, 0]]}}, "values": {"formation_energy_eV_per_atom": -0.829, "energy_above_hull_meV_per_atom": 0, "cohesive_energy_eV_per_atom": 4.55, "band_gap_eV": 0.0, "states_at_fermi_level_per_eV_per_atom": 0.6, "unenhanced_sommerfeld_coefficient_mJ_per_K2_per_mol_of_atoms": 1.42, "density_g_per_cm3": 9.5, "volume_Å3_per_atom": 17.85, "magnetic_order": "none", "dimensions_of_bonding": 3, "is_polar": false, "nearest_neighbours_Å": {"Pd–As": 2.56, "La–As": 3.11}, "neighbours": {"La": "6 As (2 at 3.11 and 4 at 3.17 Å) and 12 Pd (4 at 3.41 and 8 at 3.46 Å) [LaAs₆ octahedron, angles 80 to 100°]", "Pd": "3 As (2 at 2.56 and 1 at 2.64 Å), 6 Pd (1 at 2.79, 1 at 2.83 and 4 at 2.86 Å) and 3 La (1 at 3.41 and 2 at 3.46 Å)", "As": "6 Pd (4 at 2.56 and 2 at 2.64 Å) and 3 La (1 at 3.11 and 2 at 3.17 Å)"}, "lowest_mixture_of_other_formulas": [{"formula": "LaPd3As2", "space_group": "C2/m", "share_of_atoms": 0.545, "formation_energy_eV_per_atom": -0.926, "structure_is_by_analogy": true}, {"formula": "La2Pd21As6", "space_group": "Fm-3m", "share_of_atoms": 0.377, "formation_energy_eV_per_atom": -0.547, "structure_is_by_analogy": true}, {"formula": "LaPdAs", "space_group": "P6_3/mmc", "share_of_atoms": 0.078, "formation_energy_eV_per_atom": -1.398, "structure_is_from": "the Materials Project"}], "energy_above_that_mixture_meV_per_atom": -9}, "notes_on_the_results": {"notes": ["Through its 6 As, La shares edges with 2 La and 12 Pd, and corners with 8 La (La–As–La 140°) and 12 Pd. Through its 3 As, Pd shares edges with 3 La and 1 Pd, and corners with 3 La and 13 Pd (Pd–As–Pd 67 to 149°).", "No lower state came from starting with parallel spins."]}, "run_times": {"relaxation_and_ground_state": ["The learned potential PET-MAD, first guess at the structure, which DFT may not use (14 atoms): 14 s on 4 vCPUs (Intel Xeon).", "r²SCAN single point, 5 runs (14 atoms): from 14 s (160 k-points, light settings) to 39 s (32 k-points, spin-polarised) on 4 vCPUs (Intel Xeon), summing to 1.8 min.", "r²SCAN relaxation, 2 runs (14 atoms): 17 s (160 k-points, 6 steps) and 35 s (350 k-points, 4 steps) on 4 vCPUs.", "r²SCAN single point with band energies (14 atoms, 180 k-points, bands at 109 k-points): 80 s on 4 vCPUs (Intel Xeon Platinum 8488C).", "Together these used 17 vCPU-minutes."]}}